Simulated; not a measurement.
{"formula": "HgZnTe2", "space_group": "Pna2_1", "property": "spin–orbit splittings at the band edges", "method": {"name": "r²SCAN with spin–orbit coupling", "program": "dft", "known_error": "In our tests on 11 semiconductors with no atom heavier than tellurium, r²SCAN's split-off energies were typically 5% under the measured ones (in Carrier and Wei, arXiv:cond-mat/0403409), while its gaps are usually too narrow, and its spin splittings have had only one test against measurement (Sakano et al., arXiv:1205.3005)."}, "notes": ["The bands, and so the gap, were made self-consistent with spin–orbit coupling, with no atom moved.", "The remaining notes are on the crystal's structure and ground state.", "The ground state's two gaps alone don't show whether spin–orbit coupling has inverted the bands.", "Without spin–orbit coupling, a narrow gap in r²SCAN+rVV10 of a compound of Sb, Te, Hg or Tl can be too wide as well as too narrow.", "With spin–orbit coupling a gap in r²SCAN+rVV10 is usually too narrow, unless the bands are inverted, so it needn't be nearer the real one than the gap without."], "caution": "Some of these results are doubtful; see the notes after them.", "values": {"r²SCAN_gap_without_the_coupling_eV": 0.66, "r²SCAN_gap_with_the_coupling_eV": 0.41, "valence_top_at": "Γ", "conduction_bottom_at": "Γ", "valence_spin_splitting_meV": 0, "valence_spin_splitting_coefficient_α_eV_Å": "under 0.05", "conduction_spin_splitting_meV": 0, "conduction_spin_splitting_coefficient_α_eV_Å": 0.49}, "structure": {"cell": {"a": 7.673, "b": 8.883, "c": 7.317}, "sites": [["Hg", "4a", 0.0865, 0.1242, 0], ["Zn", "4a", 0.079, 0.6255, 0.0032], ["Te", "4a", 0.0714, 0.6139, 0.6428], ["Te", "4a", 0.0948, 0.1362, 0.6148]], "relaxed_in": "r²SCAN+rVV10", "starting_structure": "a calculated one from the Alexandria database"}, "ground_state": {"method": "r²SCAN+rVV10", "program": "dft", "energy_above_hull_meV_per_atom": 8, "magnetic_order": "none"}, "notes_on_the_results": {"notes": ["In so narrow a gap the coupling may have inverted the bands, which this calculation doesn't check.", "r²SCAN's gap with the coupling, 0.41 eV, is well under HSE06's with spin–orbit coupling, 0.78, which can make the spin splittings many times too large.", "Without the coupling, the valence edge at Γ has three levels within 120 meV. With it, the second pair of levels there lies 77 meV lower than the first, and the third 858 meV lower. The closest fit to one threefold level has a split-off energy of 814 meV. That doesn't count as a value, since without the coupling another level lies 848 meV lower, and the coupling here may be strong enough to mingle the two.", "Without the coupling, the conduction edge isn't a threefold level that lies clear of the other bands, so it gets no split-off energy.", "Spins at the valence edge: the band's two branches lie within 1 meV of each other. Near Γ they have no splitting that is linear in k, or one with a coefficient under 0.05 eV Å. The fit gives about 0.039, which is too small to be resolved here.", "Spins at the conduction edge: the band's two branches lie within 1 meV of each other. Near Γ they part by 2αk, with a linear coefficient α of 0.49 eV Å along [0 1 0], 0.39 along [1 0 0], and next to nothing at right angles to both. The spins circle round the point at right angles to k, in Rashba's pattern. Their component along any one axis makes up at most 62% of their squared length, with each direction of k weighted by its splitting squared. Rashba's pattern makes up 99% of the spins' squared length, with the same weights.", "The remaining notes are on the crystal's structure and ground state.", "Another structure of this formula, one built by analogy in space group I-42d, lies 5 meV per atom below the crystal."]}, "run_times": {"this_property": ["r²SCAN single point, 2 runs (16 atoms): 20 s (24 k-points) and 43 s (96 k-points) on 4 vCPUs (AMD EPYC).", "r²SCAN single point with band energies (16 atoms, 48 k-points, bands at 72 k-points): 21 s on 16 vCPUs (AMD EPYC).", "r²SCAN single point with band energies (16 atoms, 48 k-points, bands at 4 k-points): 30 s on 4 vCPUs (AMD EPYC).", "r²SCAN+SOC single point with band energies (16 atoms, 36 k-points, with a search for the band edges over many further k-points): 2.5 min on 16 vCPUs (AMD EPYC).", "Together these used 51 vCPU-minutes."]}}